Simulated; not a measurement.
{"step": "Al(C2H5)(acac)* → Al(acac)* + C2H5*", "abbreviations": {"acac": "acetylacetonate, C5H7O2"}, "face": "RuAl(110)", "about": "Part of a network of reactions for the thermal atomic layer deposition of RuAl on itself. The slab was cut from the crystal at rev-vdW-DF2's lattice (a = 2.993 Å), and is 6.3 Å thick, with its lowest 50% of atoms held and Al and Ru outermost. In rev-vdW-DF2 its surface energy is 42% above that of the lowest face that was tried, (100), at chemical potentials midway between those of the film's equilibria with its two neighbouring solids. In rev-vdW-DF2's tests of this slab with Cl, CO and an adatom, a finer k-mesh than the energies' moved an energy of adsorption by up to 0.007 eV (0.4%), a wider cell (where the site was the same) by 0.01 eV (0.6%), and more held layers by 0.05 eV (2.7%), where the percentages are of those energies' mean size. The clean slab has no moment in rev-vdW-DF2, but r²SCAN+rVV10 has a magnetic state that is 1 meV an atom lower, which isn't used.", "method": "Plane-wave PAW DFT in our DFT code. rev-vdW-DF2 made the structures and vibrations, from starts that learned potentials proposed, and r²SCAN+rVV10, optB88-vdW and RPBE are single points on those structures. optB88-vdW is close kin to rev-vdW-DF2, so their agreement shows little, and RPBE has no dispersion, so it binds large fragments too weakly. A star marks what is adsorbed. Each fragment is alone in its cell on a clean face, where a film that grows is crowded and rough. Energies are electronic, with no zero-point energy unless they say so. The slab is Al56Ru56, with its lowest 56 atoms held, in a cell of 1.77 nm² by 25 Å, with a dipole correction. Its k-mesh is 2×2 shifted for structures and 3×3 shifted for energies, which are extrapolated from a Gaussian smearing of 0.2 eV. Each energy had a search for lower electronic states. rev-vdW-DF2's also tested for a magnet, and the other methods have spin only where it found one. Wavenumbers are with the slab held still, so by the reduced mass the stretch of a bond to one of its atoms is too low, by up to about half where that atom is much the lighter. Reactants and products are each at their lowest found, and apart, from runs that aren't among those timed here. Atoms count as bonded within 1.22 times the sum of their covalent radii plus 0.1 Å, and hollows of different stacking aren't told apart.", "search": "The learned potential PET-MAD began 18 scans and 40 guesses with the bonds half made, and refined the lowest, which it also tried at 24 other places. Another learned potential climbed from 32 copies of the lowest tops. DFT tried 2 of the lowest paths, and a lower one may exist. Moves between sites and conformers are taken to be faster than the step. One calculator jumped between all these structures, which is the likely cause of any warning on its trajectory's energy.", "known_errors": ["Against 15 barriers of small molecules on Ru, Rh, Ir and NiAl, derived from measurements (three are those of functionals that match molecular beams, one of them RPBE), the mean absolute error was 0.41 eV (46% of the mean size) in rev-vdW-DF2, 0.50 (55%) in r²SCAN+rVV10, 0.35 (39%) in optB88-vdW and 0.16 (18%) in RPBE. On average rev-vdW-DF2 put the 7 from the gas 0.56 eV (77%) too low, the 5 splittings on the surface 0.29 eV (31%) too low and the 3 recombinations 0.28 eV (22%) too high. In rev-vdW-DF2, 29 differences between them of over 0.2 eV (0.87 on average) were 58% off, and 86% had the right sign. So rev-vdW-DF2 missed our pass mark (0.2 eV and 25%, with differences under 50% off and 85% right in sign). RPBE met it. Trends between faces are barely tested. No measured case had a halogen, a precursor or a large ligand, or was on Mo or a silicide.", "In all 26 whole reactions that were checked against tabulated enthalpies (of metal halides, carbonyls and RuO₄), all four methods put the way from the gaseous precursor to the film too far uphill, by a mean 1.6 to 1.9 eV a molecule (47% to 57% of the mean size). Their spread doesn't show this error, and how it's shared among the steps is unknown.", "A random 162 steps were searched again on PET-MAD alone, about three times as hard and from another seed. In rev-vdW-DF2 its top was over 0.1 eV lower (about 14% of a typical barrier) in 24, and that much higher in 11. Only 10 of the lower ones were converged saddles that lead to the products, and those were at most 0.5 eV lower.", "As a test of the program alone, VASP made r²SCAN+rVV10 single points on the same structures for 1099 steps of smaller fragments without spin. Its barriers differed from our DFT code's by a mean 0.004 eV (0.6% of their mean size), and by at most 0.03."], "outcome": "The top is a saddle that was converged on DFT's forces, with a negative curvature along its mode. DFT relaxations from its two sides gave the structures before and after it. Those could stop at 0.05 eV/Å, so either may be a shelf and no true minimum.", "top_above_the_reactants_eV": {"rev-vdW-DF2": 0.5, "r²SCAN+rVV10": 0.57, "optB88-vdW": 0.4, "RPBE": -0.31, "range": "0.88 eV, 198% of their mean size (0.17 eV without RPBE)"}, "reaction_energy_eV": {"rev-vdW-DF2": 0.26, "r²SCAN+rVV10": 0.23, "optB88-vdW": 0.29, "RPBE": -0.58, "range": "0.87 eV, 256% of their mean size (0.06 eV without RPBE)", "signs": "differ, but only by RPBE's"}, "rates": {"about": "By transition-state theory, at kT/h over the highest in free energy of the top and the two sides, with no tunnelling, diffusion or count of equivalent paths. Where two fragments meet, a constant is per site, and is to be multiplied by both coverages. The adsorbate's atoms vibrate harmonically on a rigid slab, with imaginary modes and those under 50 cm⁻¹ raised to that, which understates the entropy of what is loosely bound.", "°C": [200, 300, 400], "forward": {"rev-vdW-DF2_zero_point_change_to_the_top_eV": 0.06, "rev-vdW-DF2_prefactor_over_the_top_at_300_°C_per_s": "3.7e+14", "log10_rate_constant_per_s": {"rev-vdW-DF2": [8.5, 9.7, 10.4], "r²SCAN+rVV10": [7.7, 9.0, 9.9], "optB88-vdW": [9.6, 10.6, 11.2], "RPBE": [13.0, 13.1, 13.1], "range": [5.3, 4.1, 3.2], "range_without_RPBE": [1.9, 1.6, 1.3]}}, "backward": {"rev-vdW-DF2_zero_point_change_to_the_top_eV": 0.02, "rev-vdW-DF2_prefactor_over_the_top_at_300_°C_per_s": "9.2e+12", "log10_rate_constant_per_s": {"rev-vdW-DF2": [10.1, 10.6, 11.0], "r²SCAN+rVV10": [9.0, 9.8, 10.3], "optB88-vdW": [11.5, 11.8, 12.0], "RPBE": [5.6, 6.7, 7.4], "range": [5.9, 5.1, 4.6], "range_without_RPBE": [2.5, 2.0, 1.7]}}}, "in_rev-vdW-DF2": {"apart": {"Al(C2H5)(acac)*": "Al to 2 Al and 1 Ru; C to 1 Ru (×3); H to 1 Ru; C to 1 Al and 1 Ru; O to 1 Al (×2)", "Al(acac)*": "Al to 2 Al and 2 Ru", "C2H5*": "C to 1 Al and 2 Ru; H to 1 Ru (×2); C to 1 Ru"}, "along_the_path": {"before": {"eV_against_the_top_on_the_structures_mesh": -0.11, "parting_Al1–C2_Å": 2.1, "bonded": "Al to 2 Al and 2 Ru; C to 1 Ru"}, "top": {"eV_against_the_top_on_the_structures_mesh": 0.0, "parting_Al1–C2_Å": 2.46, "bonded": "Al to 2 Al and 2 Ru; C to 1 Ru"}, "after": {"eV_against_the_top_on_the_structures_mesh": -0.18, "parting_Al1–C2_Å": 3.07, "bonded": "Al to 2 Al and 2 Ru; C to 2 Ru; H to 1 Ru"}}, "at_the_top": {"bonds_to_the_slab_Å": {"Al1–Ru(s)": [2.41, 2.55], "Al1–Al(s)": [2.82, 3.01], "C2–Ru(s)": [2.27]}, "own_bonds_Å": {"Al1–C2": 2.46, "C2–C5": 1.54, "C9–C13": 1.49, "Al1–O14": 1.83, "C13–O14": 1.3, "C13–C15": 1.4, "C15–C17": 1.4, "C17–C18": 1.49, "Al1–O22": 1.84, "C17–O22": 1.3}, "bader_charge_e": 0.78, "bader_charges_e": {"Al1": 2.12, "C2": -0.34, "C5": 0.02, "C9": 0.02, "C13": 0.72, "O14": -1.3, "C15": -0.04, "C17": 0.72, "C18": 0.01, "O22": -1.31}, "work_function_eV": {"clean": 4.91, "with_it": 4.04}, "d_band_centre_of_the_bonded_atoms_when_clean_eV": -0.83, "largest_move_of_a_slab_atom_Å": 0.24, "wavenumbers_cm-1": "136i 30 36 44 78 93 97 116 136 139 158 160 172 183 227 243 266 367 378 390 410 525 532 562 605 633 690 788 879 933 935 946 967 997 1006 1009 1015 1150 1169 1188 1283 1332 1343 1350 1364 1371 1399 1412 1421 1425 1427 1437 1508 1523 2571 2848 2880 2897 2929 2950 2988 2988 3001 3056 3058 3119", "structure_Å": "Al1 0.00 0.00 1.99; C2 -1.82 -1.64 2.28; H3 -2.83 -2.07 2.04; H4 -2.12 -0.79 2.93; C5 -1.09 -2.69 3.13; H6 -1.67 -2.93 4.04; H7 -0.95 -3.64 2.58; H8 -0.08 -2.38 3.45; C9 3.12 0.23 4.57; H10 3.08 -0.77 5.03; H11 3.47 0.97 5.30; H12 3.85 0.17 3.75; C13 1.79 0.57 3.98; O14 1.24 -0.38 3.28; C15 1.21 1.83 4.16; H16 1.76 2.57 4.74; C17 -0.06 2.17 3.68; C18 -0.67 3.51 3.91; H19 -0.09 4.13 4.59; H20 -0.73 4.02 2.92; H21 -1.70 3.40 4.26; O22 -0.78 1.35 2.97; Al(s) 1.30 -1.83 -0.02; Al(s) -1.13 1.58 -0.06; Ru(s) 1.36 0.78 -0.02; Ru(s) -1.18 -1.07 0.18"}}, "notes": ["Whatever has over nine atoms other than H is in a wider cell than the rest. Each energy is taken against its own cell's clean slab.", "In RPBE the top lies below the reactants or the products, so the barrier is only the rise to the higher of those."], "run_times": ["a search for a fragment's poses with the learned potential PET-MAD (134 atoms): 1,054 s on 16 vCPUs (AMD EPYC).", "a search for a step's saddles with the learned potential PET-MAD (134 atoms): 2,322 s on 16 vCPUs (AMD EPYC).", "rev-vdW-DF2 search for a saddle and its ends in our DFT code, with the learned potential PET-MAD choosing the steps, 2 runs (134 atoms): 686 to 746 s each on 16 vCPUs (AMD EPYC).", "rev-vdW-DF2 relaxation of a slab in our DFT code (112 atoms): 59 s on 16 vCPUs (Intel Xeon).", "rev-vdW-DF2 single point on a slab in our DFT code, with a search for lower electronic states, 3 runs (112 to 134 atoms): 43 to 1,091 s each on 16 vCPUs (AMD EPYC, Intel Xeon).", "r²SCAN+rVV10 single point on a slab in our DFT code, with a search for lower electronic states, 2 runs (112 to 134 atoms): 177 to 211 s each on 16 vCPUs (AMD EPYC).", "optB88-vdW single point on a slab in our DFT code, with a search for lower electronic states, 2 runs (112 to 134 atoms): 194 to 302 s each on 16 vCPUs (Intel Xeon).", "RPBE single point on a slab in our DFT code, with a search for lower electronic states, 2 runs (112 to 134 atoms): 69 to 223 s each on 16 vCPUs (AMD EPYC, Intel Xeon).", "searches for saddles and their ends with a learned potential, and not DFT (134 atoms): 34 s on one shared H100.", "rev-vdW-DF2 force constants of an adsorbate by finite differences in our DFT code, 4 runs (134 atoms): 1,141 to 3,721 s each on 16 vCPUs (AMD EPYC, Intel Xeon)."]}